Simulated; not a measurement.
{"formula": "RuRh6Pd", "space_group": "P4/mmm", "property": "relaxed structure and formation energy", "method": {"name": "r²SCAN", "program": "dft", "known_error": "On alloys and other crystals with few anions or none in our tests, it missed measured formation enthalpies by 0.05 eV per atom and volumes by 1.5% on average. Its competing phases and elements may have used any of our builds. Put on one zero, their energies agreed within 0.13 meV per atom in nine of ten, but about one magnetic run in fifty ended in another state."}, "notes": ["A learned potential took the relaxation's first steps, and DFT finished it. No distortion of lower symmetry was looked for, except any that an order of spins or orbitals brings, so the crystal may be unstable against one.", "The hull is built from a list of measured and predicted phases of these elements, in the same method. Most of those were relaxed by a learned potential and then loosely by DFT, which in a few left the potential's cell as it was.", "In our tests the cohesive energies of 22 transition metals missed by 0.4 eV per atom on average, and a compound carries its elements' errors in proportion.", "The states at the Fermi level are averaged over about 0.1 eV.", "A label such as Rh1 counts that element's sites, in the structure's order.", "The formation energy is relative to hcp Ru, fcc Rh and fcc Pd (ferromagnetic in r²SCAN, unlike the real metal; the moments lower that metal by about 10 meV per Pd atom).", "Our list of phases has no other structure of this formula, so none was compared."], "values": {"formation_energy_eV_per_atom": 0.032, "energy_above_hull_meV_per_atom": 34, "cohesive_energy_eV_per_atom": 5.35, "band_gap_eV": 0.0, "states_at_fermi_level_per_eV_per_atom": 1.12, "unenhanced_sommerfeld_coefficient_mJ_per_K2_per_mol_of_atoms": 2.64, "density_g_per_cm3": 12.39, "volume_Å3_per_atom": 13.82, "magnetic_order": "none", "dimensions_of_bonding": 3, "is_polar": false, "nearest_neighbours_Å": {"Rh–Rh": 2.66, "Ru–Rh": 2.66, "Rh–Pd": 2.69}, "neighbours": {"Ru": "12 Rh (8 at 2.66 and 4 at 2.69 Å) [cuboctahedron]", "Rh1": "8 Rh at 2.66 Å and 4 Ru at 2.69 Å [cuboctahedron]", "Rh2": "4 Pd at 2.69 Å and 8 Rh at 2.73 Å [cuboctahedron]", "Rh3": "2 Ru at 2.66 Å, 8 Rh (2 at 2.66, 4 at 2.69 and 2 at 2.73 Å) and 2 Pd at 2.73 Å [cuboctahedron]", "Pd": "12 Rh (4 at 2.69 and 8 at 2.73 Å) [cuboctahedron]"}, "shortest_distances_of_other_pairs_Å": {"Ru–Ru": 3.8, "Pd–Pd": 3.8, "Ru–Pd": 3.82}, "lowest_mixture_of_other_formulas": [{"formula": "RuRh8", "space_group": "I4/mmm", "share_of_atoms": 0.804, "formation_energy_eV_per_atom": -0.002, "structure_is_from": "Alexandria"}, {"formula": "Pd", "share_of_atoms": 0.125}, {"formula": "RuRh", "space_group": "P-3m1", "share_of_atoms": 0.071, "formation_energy_eV_per_atom": -0.008, "structure_is_from": "Alexandria"}], "energy_above_that_mixture_meV_per_atom": 34}, "structure": {"cell": {"a": 3.805, "c": 7.64}, "sites": [["Ru", "1a", 0, 0, 0], ["Rh", "1c", 0.5, 0.5, 0], ["Rh", "1d", 0.5, 0.5, 0.5], ["Rh", "4i", 0, 0.5, 0.2434], ["Pd", "1b", 0, 0, 0.5]], "relaxed_in": "r²SCAN", "before_relaxation": {"source": "a calculated one from the Alexandria database", "space_group": "P4/mmm", "cell": {"a": 3.843, "c": 7.724}, "sites": [["Ru", "1a", 0, 0, 0], ["Rh", "1c", 0.5, 0.5, 0], ["Rh", "1d", 0.5, 0.5, 0.5], ["Rh", "4i", 0, 0.5, 0.2434], ["Pd", "1b", 0, 0, 0.5]]}}, "notes_on_the_results": {"notes": ["No lower state came from starting with parallel or opposed spins."]}, "run_times": {"relaxation_and_ground_state": ["The learned potential PET-MAD, first guess at the structure, which DFT may not use (8 atoms): 12 s on 4 vCPUs (AMD EPYC).", "r²SCAN single point, 21 runs: from 7 s (8 atoms, 294 k-points, light settings) to 27 s (16 atoms, 196 k-points, spin-polarised, light settings) on 4 vCPUs (AMD EPYC), summing to 4.8 min.", "r²SCAN single point (16 atoms, 192 k-points, spin-polarised, light settings): 18 s on 16 vCPUs (AMD EPYC).", "r²SCAN relaxation (8 atoms, 384 k-points, 4 steps): 16 s on 4 vCPUs (AMD EPYC).", "r²SCAN relaxation (8 atoms, 810 k-points, 4 steps): 11 s on 16 vCPUs (AMD EPYC).", "r²SCAN single point with band energies (8 atoms, 384 k-points, bands at 175 k-points): 19 s on 4 vCPUs (AMD EPYC).", "Together these used 30 vCPU-minutes."]}}